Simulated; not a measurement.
{"formula": "KAgSeF6", "space_group": "P312", "property": "effective masses", "method": {"name": "r²SCAN without spin–orbit coupling or phonons, as the bare bands' conductivity masses, averaged over each edge's carriers at 300 K", "program": "The DFT code and BoltzTraP2 26.3.1", "known_error": "We have no test on bands as narrow as its holes', whose masses depend strongly on the functional, and whose real carriers often hop as small polarons, while in our tests the electrons' masses of 12 semiconductors were 8% off HSE06's."}, "notes": ["A carrier's mass is the harmonic mean over directions.", "The distance to the next band is the least at one k-point, among the states within 0.1 eV of the edge.", "Values are capped at 50 mₑ. A heavier mass is only rough, and the interpolation's noise can make it far too light.", "The remaining notes are on the crystal's structure and ground state.", "r²SCAN puts Cu's and Ag's filled d levels too high, so such a compound's gap is typically 1 to 2 eV too narrow, and can close."], "caution": "Some of these results are doubtful; see the notes after them.", "structure": {"cell": {"a": 5.989, "c": 5.153}, "sites": [["K", "1a", 0, 0, 0], ["Ag", "1d", "1/3", "2/3", 0.5], ["Se", "1f", "2/3", "1/3", 0.5], ["F", "6l", 0.399, 0.0602, 0.7104]], "relaxed_in": "r²SCAN", "starting_structure": "a calculated one from the Alexandria database"}, "values": {"electron_mass_mₑ": 1.9, "electron_masses_by_direction_mₑ": {"in the ab plane": 1.5, "along c": 3.9}, "electron_density_of_states_mass_mₑ": 1.9, "effective_density_of_conduction_states_at_300_K_per_cm3": 6.7e+19, "conduction_bottom_at": "A", "distance_to_the_next_conduction_band_eV": 0.67, "hole_mass_mₑ": 40, "hole_masses_by_direction_mₑ": {"in the ab plane": 30, "along c": "over 50"}, "hole_density_of_states_mass_mₑ": 42, "effective_density_of_valence_states_at_300_K_per_cm3": 6.9e+21, "valence_top_at": "L", "distance_to_the_next_valence_band_eV": 0.0}, "ground_state": {"method": "r²SCAN", "program": "dft", "energy_above_hull_meV_per_atom": 101, "magnetic_order": "none"}, "notes_on_the_results": {"notes": ["Holes, whose edge lies at L: 29.5 mₑ in the ab plane and 130 along c, with a harmonic mean of 39.7. Their density-of-states mass, with all bands and valleys, is 42.5 mₑ. At the edge's own wavevector, the next band lies 0.16 eV lower. Among the states within 0.1 eV of the edge, that vertical distance falls to zero.", "With spin–orbit coupling the valence top is at A, so the holes' masses may differ from these."]}, "run_times": {"this_property": ["r²SCAN single point with band energies, 3 runs (9 atoms, 80 k-points): from 5 s (bands at 1 k-point) to 28 s (bands at 52 k-points) on 4 vCPUs (Intel Xeon), summing to 48 s.", "r²SCAN single point with band energies, 3 runs (9 atoms, 80 k-points): from 12 s to 20 s (both of those: bands at 320 k-points) on 16 vCPUs (Intel Xeon), summing to 45 s.", "BoltzTraP2, band interpolation and Boltzmann transport (9 atoms, 5 bands, 207 irreducible k-points): 4 s on 4 vCPUs (AMD EPYC).", "Together these used 15 vCPU-minutes."]}}